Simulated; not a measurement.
{"formula": "K2Ni3Te4", "space_group": "Fmmm", "property": "band gap", "method": {"name": "HSE06, without phonons or spin–orbit coupling, but for the values that name the coupling", "program": "dft", "known_error": "In our tests on eight compounds of Cr, Fe, Co or Ni without moments, HSE06's gap was always wider than the measured one, by 0.5 to 2.3 eV, about as much as it lay above plain r²SCAN's."}, "notes": ["HSE06's band edges were sought on its k-mesh, at points where the ground state's bands lie at or near their edges, and where its own levels pointed to a narrower gap. So a place that symmetry doesn't fix is usually taken from those bands, and is only rough.", "The change that spin–orbit coupling makes to the gap is from HSE06 made self-consistent with it.", "Coordinates of k are in the reciprocal axes of the conventional cell."], "structure": {"cell": {"a": 6.317, "b": 11.366, "c": 13.495}, "sites": [["K", "8i", 0, 0, 0.3608], ["Ni", "4a", 0, 0, 0], ["Ni", "8e", 0.25, 0.25, 0], ["Te", "16m", 0, 0.1629, 0.1229]], "relaxed_in": "r²SCAN+rVV10", "starting_structure": "a calculated one from the Alexandria database"}, "values": {"band_gap_eV": 0.92, "gap_type": "indirect", "valence_top_at": "near k = (0.61, 0, 0)", "conduction_bottom_at": "near k = (0.46, 0, 1)", "least_direct_gap_eV": 1.27, "least_direct_gap_at": "near k = (0.64, 0, 0)", "band_gap_with_spin_orbit_eV": 0.9, "least_direct_gap_with_spin_orbit_eV": 1.25}, "ground_state": {"method": "r²SCAN+rVV10", "program": "dft", "energy_above_hull_meV_per_atom": 51, "band_gap_eV": 0.16, "band_gap_with_spin_orbit_eV": 0.16, "magnetic_order": "none"}, "notes_on_the_results": {"notes": ["The coupling changes the ground state's gap by at most a third, and on average narrows its direct gaps by under a third of the least one, so the bands are taken not to be inverted by it."]}, "run_times": {"this_property": ["HSE06 single point with band energies, 2 runs (9 atoms, bands at 9 k-points): 24 s (45 k-points) and 35 s (81 k-points) on 16 vCPUs (Intel Xeon).", "HSE06 single point, 2 runs (9 atoms): 25 s (81 k-points) and 28 s (45 k-points) on 16 vCPUs (Intel Xeon).", "HSE06+SOC single point with band energies (9 atoms, 45 k-points, bands at 3 k-points): 99 s on 32 vCPUs (Intel Xeon).", "Together these used 83 vCPU-minutes."]}}